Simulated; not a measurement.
{"series": "Core levels after adsorption of MoCl5 on metals with adsorbed O", "what_changes": "the metal, with its usual cover of O", "about": "These values are gathered from the members' own records, and the series may have further members that aren't given here. A pair of members is compared in the methods that have both. The methods disagree on it if two put it in opposite orders, each by more than any stated margin, and it's otherwise too close to tell if one is within that margin. Signs are counted likewise. A percentage is null where the mean size is within the margin. Agreement between methods doesn't show that they're right.", "quantities": [{"quantity": "Mo 3d5/2 binding energy from the Fermi level, in eV", "methods_and_checks": ["Plane-wave PAW DFT in VASP 6.6.1, as the difference of total energies with and without a core hole, corrected on a surface for the hole's periodic images. Each functional takes the same structure, which r²SCAN+rVV10 in our DFT code relaxed, mostly from a learned potential's proposal. Each element's binding energies are tied to one measured line, so the functionals' agreement on their size shows little, and it's their changes between members that test them. The runs have a frozen core, and on our test molecules r²SCAN's 2p shifts of Al, Si, P and S were on average 6 to 7% larger than all-electron PySCF's, by up to 0.6 eV, and some metals' were off by as large a share or more. A small shift whose initial- and final-state parts nearly cancel can be off by a larger one. A member with unlike atoms of an element gives the sort that its note names. Unless the quantity names an element, that atom can be of another element from one member to the next, as the one that binds comes first. Outside metals each face has its own zero, its vacuum level, so a change of binding energy between faces includes that of their potentials, and spectra wouldn't show it as it stands. Members can differ in their site and coverage, and their own records have the known errors."], "members": [{"member": "Mo(110), with half a layer of O in threefold hollows (2×1)", "note": "3d5/2 of Mo in MoCl5, bonded to 5 Cl; its own record has a doubt; its sort is unchecked against measurements", "r²SCAN": 228.98, "RPBE": 228.97, "PBEsol": 228.96}, {"member": "Ru(0001), with a quarter layer of O in hcp hollows (2×2)", "note": "3d5/2 of Mo in MoCl5, bonded to 5 Cl, and to O of the surface; its own record has a doubt; its sort is unchecked against measurements", "r²SCAN": 228.67, "RPBE": 228.63, "PBEsol": 228.64}, {"member": "Ir(111), with a quarter layer of O in fcc hollows (2×2)", "note": "3d5/2 of Mo in MoCl5, bonded to 5 Cl, and to O of the surface; its own record has a doubt; its sort is unchecked against measurements", "r²SCAN": 229.56, "RPBE": 229.47, "PBEsol": 229.46}], "agreement": {"margin": 0.1, "all methods": {"on_each_member's_sign": {"agree": 3, "disagree": 0}, "on_each_pair's_order": {"agree": 3, "disagree": 0}}, "RPBE against r²SCAN": {"on_each_member's_sign": {"agree": 3, "disagree": 0}, "on_each_pair's_order": {"agree": 3, "disagree": 0}, "mean_difference": -0.0467, "mean_absolute_difference_as_percent_of_the_mean_size": 0.0, "mean_absolute_difference_in_changes_between_members_as_percent_of_their_mean_size": 9.0}, "PBEsol against r²SCAN": {"on_each_member's_sign": {"agree": 3, "disagree": 0}, "on_each_pair's_order": {"agree": 3, "disagree": 0}, "mean_difference": -0.05, "mean_absolute_difference_as_percent_of_the_mean_size": 0.0, "mean_absolute_difference_in_changes_between_members_as_percent_of_their_mean_size": 9.0}}}, {"quantity": "Cl 2p3/2 binding energy from the Fermi level, in eV", "methods_and_checks": ["Plane-wave PAW DFT in VASP 6.6.1, as the difference of total energies with and without a core hole, corrected on a surface for the hole's periodic images. Each functional takes the same structure, which r²SCAN+rVV10 in our DFT code relaxed, mostly from a learned potential's proposal. Each element's binding energies are tied to one measured line, so the functionals' agreement on their size shows little, and it's their changes between members that test them. The runs have a frozen core, and on our test molecules r²SCAN's 2p shifts of Al, Si, P and S were on average 6 to 7% larger than all-electron PySCF's, by up to 0.6 eV, and some metals' were off by as large a share or more. A small shift whose initial- and final-state parts nearly cancel can be off by a larger one. A member with unlike atoms of an element gives the sort that its note names. Unless the quantity names an element, that atom can be of another element from one member to the next, as the one that binds comes first. Outside metals each face has its own zero, its vacuum level, so a change of binding energy between faces includes that of their potentials, and spectra wouldn't show it as it stands. Members can differ in their site and coverage, and their own records have the known errors."], "members": [{"member": "Mo(110), with half a layer of O in threefold hollows (2×1)", "note": "2p3/2 of Cl in MoCl5, bonded to Mo, and to 2 Mo of the surface; its own record has a doubt; its sort is unchecked against measurements", "r²SCAN": 199.01, "RPBE": 199.03, "PBEsol": 199.1}, {"member": "Ru(0001), with a quarter layer of O in hcp hollows (2×2)", "note": "2p3/2 of Cl in MoCl5, bonded to Mo, and to 2 Ru of the surface; its sort is unchecked against measurements", "r²SCAN": 198.64, "RPBE": 198.77, "PBEsol": 198.88}, {"member": "Ir(111), with a quarter layer of O in fcc hollows (2×2)", "note": "2p3/2 of Cl in MoCl5, bonded to Mo, and to Ir of the surface; its sort is unchecked against measurements", "r²SCAN": 197.63, "RPBE": 197.8, "PBEsol": 197.92}], "agreement": {"margin": 0.1, "all methods": {"on_each_member's_sign": {"agree": 3, "disagree": 0}, "on_each_pair's_order": {"agree": 3, "disagree": 0}}, "RPBE against r²SCAN": {"on_each_member's_sign": {"agree": 3, "disagree": 0}, "on_each_pair's_order": {"agree": 3, "disagree": 0}, "mean_difference": 0.107, "mean_absolute_difference_as_percent_of_the_mean_size": 0.1, "mean_absolute_difference_in_changes_between_members_as_percent_of_their_mean_size": 10.9}, "PBEsol against r²SCAN": {"on_each_member's_sign": {"agree": 3, "disagree": 0}, "on_each_pair's_order": {"agree": 3, "disagree": 0}, "mean_difference": 0.207, "mean_absolute_difference_as_percent_of_the_mean_size": 0.1, "mean_absolute_difference_in_changes_between_members_as_percent_of_their_mean_size": 14.5}}}, {"quantity": "shift from the substrate's own line, of a surface atom that the species has changed, in eV", "methods_and_checks": ["Plane-wave PAW DFT in VASP 6.6.1, as the difference of total energies with and without a core hole, corrected on a surface for the hole's periodic images. Each functional takes the same structure, which r²SCAN+rVV10 in our DFT code relaxed, mostly from a learned potential's proposal. Each element's binding energies are tied to one measured line, so the functionals' agreement on their size shows little, and it's their changes between members that test them. The runs have a frozen core, and on our test molecules r²SCAN's 2p shifts of Al, Si, P and S were on average 6 to 7% larger than all-electron PySCF's, by up to 0.6 eV, and some metals' were off by as large a share or more. A small shift whose initial- and final-state parts nearly cancel can be off by a larger one. A member with unlike atoms of an element gives the sort that its note names. Unless the quantity names an element, that atom can be of another element from one member to the next, as the one that binds comes first. Outside metals each face has its own zero, its vacuum level, so a change of binding energy between faces includes that of their potentials, and spectra wouldn't show it as it stands. Members can differ in their site and coverage, and their own records have the known errors."], "members": [{"member": "Mo(110), with half a layer of O in threefold hollows (2×1)", "note": "3d5/2 of surface Mo bonded to O and 10 Mo, and to Cl of the species; its own record has a doubt; its sort is unchecked against measurements", "r²SCAN": 0.25, "RPBE": 0.2, "PBEsol": 0.21}, {"member": "Ru(0001), with a quarter layer of O in hcp hollows (2×2)", "note": "3d5/2 of surface Ru bonded to 9 Ru, and to Cl of the species; its sort is unchecked against measurements", "r²SCAN": -0.32, "RPBE": -0.29, "PBEsol": -0.27}, {"member": "Ir(111), with a quarter layer of O in fcc hollows (2×2)", "note": "4f7/2 of surface Ir bonded to 9 Ir, and to Cl of the species; its sort is unchecked against measurements", "r²SCAN": -0.31, "RPBE": -0.31, "PBEsol": -0.29}], "agreement": {"margin": 0.1, "all methods": {"on_each_member's_sign": {"agree": 3, "disagree": 0}, "on_each_pair's_order": {"agree": 2, "disagree": 0, "too_close_to_tell": 1}}, "RPBE against r²SCAN": {"on_each_member's_sign": {"agree": 3, "disagree": 0}, "on_each_pair's_order": {"agree": 2, "disagree": 0, "too_close_to_tell": 1}, "mean_difference": -0.00667, "mean_absolute_difference_as_percent_of_the_mean_size": 9.1, "mean_absolute_difference_in_changes_between_members_as_percent_of_their_mean_size": 14.0}, "PBEsol against r²SCAN": {"on_each_member's_sign": {"agree": 3, "disagree": 0}, "on_each_pair's_order": {"agree": 2, "disagree": 0, "too_close_to_tell": 1}, "mean_difference": 0.01, "mean_absolute_difference_as_percent_of_the_mean_size": 12.5, "mean_absolute_difference_in_changes_between_members_as_percent_of_their_mean_size": 15.8}}}]}